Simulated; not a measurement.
{"formula": "Ta3W", "space_group": "Fm-3m", "property": "phonon-limited electrical resistivity", "method": {"name": "Harmonic phonons and their coupling to the electrons by linear response in r²SCAN, without spin–orbit coupling, and then the Boltzmann equation, whose result our own script scales to the converged plasma energy", "program": "dft", "known_error": "In our tests it gave 0.35 to 1.6 times the measured resistivities of 37 compounds, and typically 0.85 times."}, "notes": ["The resistivity is the ordered model's. Scattering by disorder is left out, and can far outweigh the phonons', so the disordered alloy's may be many times higher.", "The mesh of phonons stands for a supercell 14 Å wide. The electrons' smearing of 0.4 eV, with which the phonons were calculated, can hide a weak charge-density wave.", "The wire is a square one along an edge of the cubic cell, whose walls scatter every electron diffusely. Wires in other directions may differ: in our two tests on cubic metals, they gave up to 7% more in NiAl, and about twice as much in ReO₃.", "Spin–orbit coupling is left out, which may matter with Ta and W.", "In our tests on 20 superconductors, λ in r²SCAN was typically 1.5 times the value inferred from experiment."], "caution": "Some of these results are doubtful; see the notes after them.", "values": {"resistivity_300K_microohm_cm": 10, "resistivity_rise_300K_percent_per_K": 0.35, "resistivity_77K_microohm_cm": 1.8, "resistivity_of_8nm_wire_along_best_of_three_axes_300K_microohm_cm": 17, "current_weighted_mean_free_path_300K_nm": 5.4, "drude_lifetime_300K_fs": 6.7, "electronic_thermal_conductivity_by_wiedemann_franz_300K_W_per_m_K": 71, "plasma_energy_eV": 8.4, "root_mean_square_fermi_speed_1e6_m_per_s": 0.69, "states_of_both_spins_at_fermi_level_per_eV_per_atom": 0.97, "electron_phonon_coupling_lambda": 0.65, "transport_electron_phonon_coupling": 0.63, "phonon_energy_below_which_half_of_the_transport_coupling_lies_meV": 16, "phonon_energy_below_which_half_of_the_resistivity_at_77K_lies_meV": 15}, "structure": {"cell": {"a": 6.526}, "sites": [["Ta", "4a", 0, 0, 0], ["Ta", "8c", 0.25, 0.25, 0.25], ["W", "4b", 0.5, 0.5, 0.5]], "relaxed_in": "r²SCAN", "starting_structure": "an ordered model of a disordered alloy, made by putting other elements into a structure from the Materials Project or the Crystallography Open Database and relaxing it with the learned potential PET-OMat"}, "ground_state": {"method": "r²SCAN", "program": "dft", "energy_above_hull_meV_per_atom": 24, "magnetic_order": "none"}, "notes_on_the_results": {"notes": ["In μΩ cm, the resistivity is 1207 times the transport coupling, λ_tr, over the square of the plasma energy in eV, times 0.97 for how fully 300 K excites the phonons, and times 0.98 for the rest: the current favours the states that scatter least, and the bands change within kT of the Fermi level. The rise with temperature and the value at 77 K are by Ziman's formula, which at 77 K lay 10 to 80% above the full Boltzmann equation in our tests.", "The mean free path isn't scaled to the converged plasma energy, and its convergence with the mesh for the Fermi surface wasn't checked. With an eighth of the points on the mesh for the Fermi surface, the resistivity comes out 2% higher, and the wire's differs by 4%. The full mesh's density of states is within 3% of the converged one. The phonons' own mesh wasn't refined. The phonons were calculated directly at none of the wavevectors that would double the primitive cell, so an instability there could be missed.", "The remaining notes are on the crystal's structure and ground state.", "The crystal lies 24 meV per atom above another structure of this formula, one from Alexandria in space group Immm."]}, "run_times": {"this_property": ["r²SCAN single point (4 atoms, 5×5×5 k-mesh): 4 s on 4 vCPUs (AMD EPYC).", "r²SCAN relaxation, 2 runs (4 atoms): 5 s (8×8×8 k-mesh, 4 steps) and 8 s (15×15×15 k-mesh, 3 steps) on 4 vCPUs (AMD EPYC).", "r²SCAN DFPT electron–phonon coupling with its ground state, Boltzmann resistivity and Eliashberg equations (4 atoms, 9×9×9 k-mesh, 3×3×3 q-mesh, 22×22×22 fine k- and q-mesh): 11 min on 16 vCPUs (AMD EPYC).", "Together these used 3.0 vCPU-hours."]}}